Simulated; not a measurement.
{"series": "Guests making the same hops into vacancies of amorphous WN, in which only the guest changes", "guest": "W", "host": "amorphous WN", "what": "One W atom on a site of W, hopping into a vacancy of that site's element beside it. A real glass needn't diffuse by vacancies, which can close up, above all when it's warm.", "method": "Plane-wave PAW DFT in our DFT code, in neutral cells at the host's own lattice, with a Gaussian smearing of 0.1 eV and no vibrational terms. r²SCAN relaxed the atoms to about 0.025 eV/Å, and ran climbing-image elastic bands to 0.06, at the one k-point (¼, ¼, ¼) and without the program's default test that a top has only one unstable direction. Its energies are single points with a search for lower electronic states, on a shifted 2×2×2 mesh, with a smooth cutoff centred on 510 eV, and are extrapolated to no smearing. PBEsol and RPBE have the same structures, scaled to the host's volume in that functional, with no relaxation or search of their own, so a very low barrier can come out negative. They start from r²SCAN's state, or for a foreign guest from V to Ni afresh, with a moment on it.", "search": "The learned potential PET-MAD-S 1.6 tried 24 random vacancies, each with up to three of its nearest like atoms. 24 stayed open at both ends of a hop with a barrier, and each took its easiest such hop. r²SCAN ran 12 of them for the host's own atom, and these are among those that it confirmed. So they aren't a fair sample of all its sites, and probably favour that atom over a guest. A guest starts from that atom's band. The potential also relaxed three bowed paths for it, and r²SCAN ran the lowest that went another way, if that was about as low. Other neighbours' hops, and the vacancy's way back round the guest, weren't tried.", "definitions": "The substitution energy is that of exchanging a host atom for the guest, with both elements as reservoirs. It and the binding count from any lower state to which the host relaxed once its atom was put back (host_settled_by_eV). A vacancy's formation energy is against its own element too. The binding is positive where the guest makes the vacancy cheaper to form. The barrier is the path's top over its start. The activation over the host's own atom is the guest's barrier, less that atom's on the same hop and less the binding. An element's reference is its crystal, relaxed in each functional: body-centred cubic W. A rate is (kT/h) exp(−barrier/kT), with that prefactor assumed, for a guest that is already at the start. It ignores the hop back, and so is no rate of diffusion. Neighbours lie within 0.45 Å of the sum of the two covalent radii. Charges and volumes are Bader's, and are null where the program warned of unstable basins at or beside the guest, and for Be, whose charges proved erratic. Moments are Hirshfeld's, and in a host that is otherwise no magnet a small one on the cell alone may be an artefact. atoms_near lists those within 3.6 Å of the guest, by their x, y and z from it in Å. band is at the one k-point, and gives each image's distance of the guest from its start in Å, and its energy in eV. Of the other bands, an unfinished one was usually stopped as too high, so its top is no saddle, and one to no well ends under 0.05 eV below its top. band's_warnings are the program's own codes. estimated_change_at_a_relaxed_volume_eV comes from the pressures and the bulk modulus, and isn't included in any value.", "lab_check": "This sort of host hasn't been checked. In metallic glasses, changes between guests in the main method's mean activation over the host's own atom missed those in measured activation energies of diffusion by 105% of their size.", "known_errors": "Sites differ, and one guest's barriers in one host scatter by a median 60% of their mean. A missed path leaves a barrier too high. Twice as many bowed paths from another seed moved 48 barriers by a mean of 0.000 eV (0.0% of their mean size). Going from the one k-point to the mesh moved 1309 barriers of voids and vacancies by a mean of 0.05 eV (5% of their mean size), and a 3×3×3 mesh then moved 16 voids' barriers by a mean of 0.02 eV (1% of their mean size). VASP's r²SCAN, on the same structures, differed from 23 barriers by a mean of 0.005 eV (0.5% of their mean size). The test of a top's order left 13 voids' barriers unchanged, 12 of them in metallic glasses. Three more, in trial cells of nitrides, gave no comparison, as the repeat found a lower start. No larger cell was tried.", "the_host": {"cells": "3 periodic cells with no surface, chosen from four or five for a low energy and no strong Bragg peak, though so small a cell can be partly ordered or demixed. Learned potentials quenched them from the melt (NEP89, under 1 GPa, at about 200 and 500 K/ps; PET-MAD-S 1.6 at about 300 K/ps), with springs to keep hot anions from pairing. The learned PET-MAD-S 1.6 annealed each briefly and kept whichever of 360 or more local disturbances, swaps of unlike atoms among them, lowered it, and r²SCAN relaxed it to about zero stress. Such a glass can still settle further, and a deposited film can be more porous, less pure or crystalline.", "atoms_in_a_cell": {"N": 56, "W": 56}, "in_r²SCAN_without_spin": {"density_g_cm3": 14.01, "one_cell's_rough_bulk_modulus_GPa": 280, "states_at_the_Fermi_level_per_eV_and_atom": 0.3, "mean_Bader_charges_e": {"N": -1.47, "W": 1.47}}}, "over_the_hops": {"on_W_sites": {"barrier_eV": {"count": 4, "mean": {"r²SCAN": 1.21, "PBEsol": 1.2, "RPBE": 1.18}, "r²SCAN's_range": [0.85, 1.75], "r²SCAN's_standard_error": 0.22, "methods'_agreement_beyond_0.05_eV": {"on_each_member's_sign": {"agree": 4, "disagree": 0}, "on_each_pair's_order": {"agree": 5, "disagree": 0, "too_close_to_tell": 1}}}}}, "hops": [{"hop": 1, "cell": 1, "between_sites_of": "W", "barrier_eV": {"r²SCAN": 0.86, "PBEsol": 0.86, "RPBE": 0.79}, "end_over_start_eV": {"r²SCAN": -1.55, "PBEsol": -1.47, "RPBE": -1.41}, "vacancy's_formation_energy_with_no_guest_eV": {"PBEsol": 2.28, "RPBE": 1.37}, "log10_of_the_hop's_rate_per_s": {"100 °C": {"r²SCAN": 1.2, "PBEsol": 1.3, "RPBE": 2.3, "spread": 1.1}, "400 °C": {"r²SCAN": 6.7, "PBEsol": 6.7, "RPBE": 7.3, "spread": 0.6}}, "in_r²SCAN": {"at_the_start": {"neighbours": {"N": {"count": 5, "shortest_Å": 2.03, "mean_Å": 2.18}, "W": {"count": 10, "shortest_Å": 2.81, "mean_Å": 3.07}}, "charge_e": 1.46, "volume_Å³": 13.1, "moment_μB": 0.0, "atoms_near": "N 0.78 -0.76 -1.71; N 1.00 1.47 1.18; N -1.60 -1.41 0.38; N 0.09 -0.81 2.12; N -1.66 0.57 -1.51; W -2.76 0.45 0.24; W 1.52 -2.06 1.47; W 2.57 -1.17 -0.90; W -0.81 2.29 1.73; W 2.39 1.70 -0.56; W -0.87 2.48 -1.44; W -0.46 -0.16 -3.02; N -2.01 2.48 0.24; W -1.75 -0.08 2.72; N 1.12 2.56 -1.64; W -1.15 -2.77 1.56; W 1.41 0.40 3.05; N -1.77 -1.78 -2.37"}, "at_the_top": {"neighbours": {"N": {"count": 5, "shortest_Å": 1.98, "mean_Å": 2.24}, "W": {"count": 9, "shortest_Å": 2.73, "mean_Å": 3.13}}, "charge_e": 1.37, "volume_Å³": 15.0, "moment_μB": 0.0}, "moving_most_across_the_top": "the guest", "at_the_end": {"neighbours": {"N": {"count": 5, "shortest_Å": 1.99, "mean_Å": 2.13}, "W": {"count": 9, "shortest_Å": 2.88, "mean_Å": 3.16}}, "charge_e": 1.76, "volume_Å³": 12.6, "moment_μB": 0.0}, "jump_Å": 2.77, "neighbours_left_behind": 9, "other_atoms_that_moved_over_1_Å": [], "band": [[0.0, 0.0], [0.4, 0.51], [0.9, 0.81], [1.4, 0.57], [1.8, -0.45], [2.3, -1.12], [2.9, -1.71], [2.8, -1.65]], "band's_warnings": ["neb_end_point"], "moved_with_spin": false, "rise_in_the_cell's_pressure_from_start_to_top_GPa": 0.33, "estimated_change_at_a_relaxed_volume_eV": {"barrier": 0.0}}}, {"hop": 2, "cell": 1, "between_sites_of": "W", "barrier_eV": {"r²SCAN": 0.85, "PBEsol": 0.78, "RPBE": 0.73}, "end_over_start_eV": {"r²SCAN": -0.29, "PBEsol": -0.33, "RPBE": -0.36}, "vacancy's_formation_energy_with_no_guest_eV": {"r²SCAN": 1.59, "PBEsol": 1.97, "RPBE": 1.27}, "log10_of_the_hop's_rate_per_s": {"100 °C": {"r²SCAN": 1.4, "PBEsol": 2.4, "RPBE": 3.0, "spread": 1.6}, "400 °C": {"r²SCAN": 6.8, "PBEsol": 7.3, "RPBE": 7.7, "spread": 0.9}}, "in_r²SCAN": {"at_the_start": {"neighbours": {"N": {"count": 4, "shortest_Å": 1.88, "mean_Å": 2.1}, "W": {"count": 9, "shortest_Å": 2.72, "mean_Å": 3.29}}, "charge_e": 1.59, "volume_Å³": 15.1, "moment_μB": 0.0, "atoms_near": "N -1.14 -0.43 1.43; N -0.99 -0.93 -1.47; N 1.22 0.71 1.59; N 2.26 -0.14 -0.80; W 2.02 1.82 -0.04; W 0.24 2.51 1.67; W -1.25 0.57 -2.74; W -1.24 -2.58 1.23; W -0.42 -3.07 -1.32; N -3.19 1.16 0.00; N 1.08 -2.31 -2.24; W -0.66 3.26 -0.85; W 1.14 1.62 -3.00"}, "at_the_top": {"neighbours": {"N": {"count": 4, "shortest_Å": 1.87, "mean_Å": 2.12}, "W": {"count": 9, "shortest_Å": 2.85, "mean_Å": 3.25}}, "charge_e": 1.73, "volume_Å³": 14.0, "moment_μB": 0.0, "atoms_near": "N -0.20 -1.05 1.54; N 0.12 -1.34 -1.41; N -2.00 0.42 0.07; N 2.12 0.36 1.46; W -0.18 0.17 -2.84; W 0.43 2.70 -0.93; W 1.32 2.17 1.66; W -2.05 2.41 0.06; N -2.02 -2.46 -0.02; N -0.46 3.01 1.14; W 3.05 1.30 -0.07; W -0.19 -3.11 1.27; W -2.99 0.53 -1.75; W -1.52 -2.33 -2.24; W -0.98 -0.89 3.34"}, "moving_most_across_the_top": "the guest", "at_the_end": {"neighbours": {"N": {"count": 4, "shortest_Å": 1.91, "mean_Å": 1.97}, "W": {"count": 9, "shortest_Å": 2.78, "mean_Å": 3.13}}, "charge_e": 1.82, "volume_Å³": 12.7, "moment_μB": 0.0}, "jump_Å": 2.23, "neighbours_left_behind": 8, "other_atoms_that_moved_over_1_Å": [], "band": [[0.0, 0.0], [0.5, 0.37], [1.2, 0.76], [1.4, 0.53], [1.5, 0.53], [1.6, 0.63], [2.1, -0.15], [2.2, -0.34]], "moved_with_spin": false, "rise_in_the_cell's_pressure_from_start_to_top_GPa": 0.48, "estimated_change_at_a_relaxed_volume_eV": {"barrier": 0.02}}}, {"hop": 3, "cell": 2, "between_sites_of": "W", "barrier_eV": {"r²SCAN": 1.75, "PBEsol": 1.77, "RPBE": 1.7}, "end_over_start_eV": {"r²SCAN": -0.6, "PBEsol": -0.6, "RPBE": -0.51}, "vacancy's_formation_energy_with_no_guest_eV": {"r²SCAN": 1.21, "PBEsol": 1.61, "RPBE": 0.85}, "log10_of_the_hop's_rate_per_s": {"100 °C": {"r²SCAN": -10.7, "PBEsol": -11.0, "RPBE": -10.1, "spread": 0.9}, "400 °C": {"r²SCAN": 0.1, "PBEsol": -0.1, "RPBE": 0.4, "spread": 0.5}}, "in_r²SCAN": {"at_the_start": {"neighbours": {"N": {"count": 5, "shortest_Å": 1.76, "mean_Å": 2.02}, "W": {"count": 8, "shortest_Å": 2.64, "mean_Å": 3.31}}, "charge_e": 2.15, "volume_Å³": 11.9, "moment_μB": 0.0, "atoms_near": "N -1.65 -0.20 -0.56; N -0.29 0.98 1.73; N 0.96 1.36 -1.22; N 1.68 -1.09 -0.62; N 0.27 -1.73 1.32; W 0.45 2.57 0.37; W 2.20 -1.43 1.47; W 2.85 0.63 -0.85; N 2.36 0.52 1.92; W -1.26 -2.35 2.10; N -2.66 -0.94 1.91; W -3.09 -1.53 -0.09; W 1.49 -2.70 -1.85"}, "at_the_top": {"neighbours": {"N": {"count": 3, "shortest_Å": 1.77, "mean_Å": 1.89}, "W": {"count": 6, "shortest_Å": 2.84, "mean_Å": 3.23}}, "charge_e": 1.87, "volume_Å³": 14.9, "moment_μB": 0.5, "cell's_moment_μB": 0.5, "moment's_size_in_each_method_μB": {"r²SCAN": 0.5, "PBEsol": 0.0, "RPBE": 0.3}, "atoms_near": "N -1.75 -0.13 0.27; N 1.02 1.55 -0.51; N 1.62 -1.03 0.49; W 0.42 2.49 1.29; N -0.32 1.14 2.58; W 2.85 0.76 0.11; N -0.15 0.23 -2.97; W 1.43 -2.60 -0.83; N 0.28 -2.01 2.48; W 0.61 -1.65 -2.99; N -2.51 -2.30 -0.72; N -0.09 -3.51 -0.21; W 2.08 -1.36 2.50; W -3.10 -1.45 0.91"}, "moving_most_across_the_top": "the guest", "at_the_end": {"neighbours": {"N": {"count": 4, "shortest_Å": 1.75, "mean_Å": 1.95}, "W": {"count": 6, "shortest_Å": 2.97, "mean_Å": 3.18}}, "charge_e": 2.1, "volume_Å³": 12.7, "moment_μB": 0.0}, "jump_Å": 2.44, "neighbours_left_behind": 10, "other_atoms_that_moved_over_1_Å": [], "band": [[0.0, 0.0], [0.1, 0.14], [0.4, 0.83], [1.0, 1.75], [1.6, 0.74], [1.7, 0.2], [1.7, 0.19], [1.8, 0.59], [2.1, 0.36], [2.4, -0.47], [2.4, -0.53]], "moved_with_spin": false, "rise_in_the_cell's_pressure_from_start_to_top_GPa": -0.39, "estimated_change_at_a_relaxed_volume_eV": {"barrier": 0.0}}}, {"hop": 4, "cell": 3, "between_sites_of": "W", "barrier_eV": {"r²SCAN": 1.4, "PBEsol": 1.37, "RPBE": 1.48}, "end_over_start_eV": {"r²SCAN": 0.35, "PBEsol": 0.45, "RPBE": 0.53}, "vacancy's_formation_energy_with_no_guest_eV": {"r²SCAN": 0.33, "PBEsol": 0.96, "RPBE": -0.12}, "log10_of_the_hop's_rate_per_s": {"100 °C": {"r²SCAN": -6.0, "PBEsol": -5.6, "RPBE": -7.1, "spread": 1.5}, "400 °C": {"r²SCAN": 2.7, "PBEsol": 2.9, "RPBE": 2.1, "spread": 0.8}}, "in_r²SCAN": {"at_the_start": {"neighbours": {"N": {"count": 5, "shortest_Å": 1.91, "mean_Å": 2.12}, "W": {"count": 6, "shortest_Å": 2.61, "mean_Å": 2.97}}, "charge_e": 1.8, "volume_Å³": 12.1, "moment_μB": 0.0, "atoms_near": "N 1.19 -1.49 -0.15; N -1.64 -0.91 0.62; N 0.56 0.28 1.98; N 0.33 1.53 -1.47; N -1.17 2.06 0.76; W 0.94 2.20 1.04; W -2.67 0.80 -0.10; W -2.07 -1.67 -1.31; W 0.51 -2.17 -1.98; W 1.41 0.55 -2.87; W 3.02 -1.12 -0.51; N 2.31 -1.19 -2.47"}, "at_the_top": {"neighbours": {"N": {"count": 3, "shortest_Å": 1.82, "mean_Å": 1.88}, "W": {"count": 8, "shortest_Å": 2.74, "mean_Å": 3.23}}, "charge_e": 1.77, "volume_Å³": 14.5, "moment_μB": 0.0, "atoms_near": "N 1.31 -0.97 -0.83; N 0.71 0.92 1.50; N -1.80 -0.58 -0.19; W 0.99 2.55 0.18; W -2.47 1.35 -0.70; N -1.09 2.72 0.20; W -2.01 -1.12 -2.11; W 0.60 -1.53 -2.67; N -1.36 -2.11 1.95; N 0.56 2.36 -2.09; N 1.47 -1.55 2.40; W 3.17 -0.47 -1.03; N -0.68 -2.82 -1.73; W -2.97 -0.97 1.43; W 2.56 0.19 2.33"}, "moving_most_across_the_top": "the guest", "at_the_end": {"neighbours": {"N": {"count": 5, "shortest_Å": 1.94, "mean_Å": 2.03}, "W": {"count": 5, "shortest_Å": 2.58, "mean_Å": 2.93}}, "charge_e": 2.12, "volume_Å³": 11.2, "moment_μB": 0.0}, "jump_Å": 2.36, "neighbours_left_behind": 7, "other_atoms_that_moved_over_1_Å": [], "band": [[0.0, 0.0], [0.4, 1.02], [0.9, 1.4], [1.3, 0.94], [1.5, 0.91], [1.9, 0.63], [2.1, -0.07], [2.2, 0.15], [2.1, 0.67], [2.1, 0.6], [2.4, 0.4]], "band's_warnings": ["neb_end_point"], "moved_with_spin": false, "rise_in_the_cell's_pressure_from_start_to_top_GPa": -0.24, "estimated_change_at_a_relaxed_volume_eV": {"barrier": 0.01}}}], "run_times": ["r²SCAN relaxations and elastic bands in our DFT code, for a hop into a vacancy, 4 runs (111 atoms): 33 to 55 s each on one H200.", "searches for lower electronic states, and single points in r²SCAN, PBEsol and RPBE, in our DFT code, 5 runs (111 to 112 atoms): 30 to 101 s each on one H200.", "r²SCAN relaxation of an element's crystal in our DFT code (1 atoms): 9 s on 8 vCPUs (AMD EPYC).", "PBEsol relaxation of an element's crystal in our DFT code (1 atoms): 7 s on 8 vCPUs (AMD EPYC).", "RPBE relaxation of an element's crystal in our DFT code (1 atoms): 8 s on 8 vCPUs (AMD EPYC).", "searches for lower electronic states, and single points in r²SCAN, PBEsol and RPBE, in our DFT code, 2 runs (112 atoms): 30 to 36 s each on one H100."]}